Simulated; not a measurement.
{"material": "amorphous Zn₅₃In₄₇ oxide", "family": "amorphous oxide semiconductors", "design": {"base": "Zn", "second": "In", "second_percent": 47, "third": null, "third_percent": 0, "fourth": null, "fourth_percent": 0}, "nominal_atomic_percent": {"In": 21.03, "O": 55.26, "Zn": 23.71}, "method": "One cell of this glass, which learned potentials quenched from the melt and DFT then relaxed. One cell's values scatter about the glass's. Springs kept the hot anions from pairing. So fast a quench leaves more disorder than a real glass has, and the composition may really crystallise or unmix. VASP then calculated the cells in r²SCAN+rVV10 at one k-point, without spin. A cell counts as relaxed if no force is over 0.15 eV/Å. A learned potential proposes how the ions follow a strain or a field, and directions in which it slides are pinned. That can leave one cell's modulus a fifth too high. The moduli are Voigt's averages, an upper bound. Neighbours are counted within 1.32 times the cation's usual distance to its three nearest anions, and their means are over the cations. The mean bond length averages each kind of bond's median. The formation energy is from the elements' crystals and molecules, whose runs had their own cutoff and k-meshes, with no correction. The electrons' responses are plain r²SCAN's. ε∞ is from our DFT code, by perturbation theory on a 3×3×3 mesh, with the cells as VASP had relaxed them. The ions' part of κ is VASP's, with Born charges from a finite field at one k-point. The spectrum is VASP's, of independent electrons on a 3×3×3 mesh, with the empty bands raised by HSE06's shift. Tauc's line is fitted where α is 30,000 to 200,000 per cm, and no gap is given where it ends well below the cells' lowest transitions. The index is at 633 nm, from our DFT code's ε∞, with that spectrum's dispersion.", "check_against_measurements": {"summary": "Against measurements on dense films and bulk glasses of oxides and oxynitrides, this method's mean error, and its root-mean-square error in a change, were: density 1% low and 5% (45 cases); Young's modulus 18% low and 21% (29 cases); index 1% high and 3% (34 cases); dielectric constant κ 3% low and 37% (76 cases); Tauc gap 13% low and 23% (31 cases, and 1 with no value). Over amorphous materials of all sorts, they were 1% high and 2% for 50 bond lengths, and 1% high and 13% for 53 coordination numbers. No formation energy or thermal conductivity was compared. Those cases had ε∞ from VASP's finite field at one k-point, so the index and κ with our DFT code's ε∞ haven't been compared with measurements.", "properties": {"density": {"bar": "met", "least_change_taken_as_resolved": "12%"}, "Young's modulus": {"bar": "missed, with an error in a change of 21% (23% among films), against a bar of 11% and 64% for predicting no change", "least_change_taken_as_resolved": "26%"}, "refractive index": {"bar": "missed, with an error in a change of 4.1% among films, against a bar of 3.5% and 19% for predicting no change", "least_change_taken_as_resolved": "7%"}, "dielectric constant κ": {"bar": "missed, with an error in a change of 37% (45% among films), against a bar of 15% and 90% for predicting no change", "least_change_taken_as_resolved": "57%"}, "mean bond length": {"bar": "missed, with an error in a change of 2.7% among films, against a bar of 2% and 22% for predicting no change", "least_change_taken_as_resolved": "4%"}, "mean coordination number": {"bar": "missed, with an error in a change of 13% (15% among films), against a bar of 10% and 69% for predicting no change", "least_change_taken_as_resolved": "17%"}}}, "atoms_in_the_cell": {"In": 20, "O": 53, "Zn": 23}, "density_g_per_cm3": 6.296, "youngs_modulus_gpa": 102.4, "mean_coordination": 4.93, "mean_bond_length_angstrom": 2.09, "formation_energy_ev_per_atom": -1.671, "static_dielectric_constant": 15.366, "refractive_index": 2.196, "bulk_modulus_gpa": 114.429, "shear_modulus_gpa": 37.902, "electronic_dielectric_constant": 4.459, "hse06_gap_between_levels_at_gamma_ev": 2.234, "failures": [], "structure_from_the_learned_potential": {"cubic_cell_side_angstrom": 10.733, "positions_angstrom": {"In": [[4.08, 4.023, 3.582], [1.231, 4.733, 8.564], [1.605, 4.476, 1.586], [3.095, 8.287, 7.27], [1.869, 7.004, 4.141], [4.518, 6.976, 1.429], [4.152, 2.663, 10.529], [6.774, 4.715, 9.55], [5.344, 0.012, 7.09], [0.534, 1.719, 0.074], [1.572, 1.117, 7.845], [2.4, 9.41, 2.052], [4.13, 3.061, 6.823], [6.14, 5.88, 5.692], [6.113, 9.984, 10.478], [9.372, 4.993, 3.82], [6.338, 7.946, 8.198], [5.327, 0.777, 2.493], [9.418, 7.064, 8.748], [8.692, 10.378, 8.249]], "O": [[5.996, 1.945, 6.318], [2.439, 6.484, 8.538], [6.092, 8.377, 1.219], [7.68, 4.476, 5.239], [4.634, 3.876, 8.77], [10.334, 5.55, 7.71], [2.137, 9.737, 8.479], [5.315, 5.413, 2.577], [7.809, 8.68, 9.6], [3.292, 3.107, 1.7], [3.633, 7.92, 3.236], [7.081, 0.795, 9.124], [7.763, 6.686, 7.249], [10.081, 8.875, 7.859], [1.61, 8.046, 5.849], [0.199, 7.674, 10.23], [2.427, 1.746, 9.722], [8.382, 4.008, 2.316], [2.877, 2.471, 4.623], [8.746, 1.069, 6.687], [2.898, 5.83, 0.666], [4.548, 0.621, 0.435], [0.597, 2.457, 2.172], [3.298, 0.208, 3.169], [0.652, 3.972, 10.401], [7.09, 9.588, 6.871], [9.319, 9.409, 5.032], [10.552, 0.651, 9.053], [3.319, 8.564, 0.373], [6.219, 3.245, 0.248], [3.553, 1.109, 7.099], [1.935, 3.358, 7.192], [10.305, 3.642, 5.249], [8.462, 5.847, 10.381], [4.925, 9.477, 8.791], [5.683, 6.466, 9.849], [0.933, 0.503, 5.874], [8.594, 1.524, 4.051], [10.545, 5.496, 1.96], [2.096, 4.997, 3.769], [4.545, 4.611, 5.55], [4.806, 6.949, 7.139], [6.309, 10.208, 3.87], [7.112, 0.301, 1.329], [4.075, 9.585, 5.808], [7.971, 3.815, 8.216], [9.274, 2.362, 0.461], [6.657, 7.522, 4.622], [9.846, 6.746, 4.707], [8.776, 8.166, 1.92], [5.744, 2.643, 3.287], [1.287, 10.48, 0.588], [0.855, 8.187, 2.726]], "Zn": [[3.116, 10.379, 10.093], [9.812, 8.339, 3.557], [4.21, 5.797, 8.728], [6.522, 4.052, 2.033], [1.469, 3.686, 5.253], [7.078, 2.656, 4.738], [9.289, 2.179, 2.422], [10.079, 1.668, 5.4], [10.449, 7.302, 1.291], [7.375, 9.35, 2.486], [0.496, 9.531, 9.601], [2.898, 0.428, 5.225], [0.211, 9.352, 6.147], [2.221, 1.784, 2.843], [7.551, 1.759, 0.031], [9.5, 4.401, 0.558], [5.104, 8.665, 4.411], [7.833, 10.675, 5.156], [7.615, 7.393, 0.482], [2.112, 7.24, 10.326], [7.436, 2.155, 7.624], [8.33, 7.791, 5.671], [9.006, 4.592, 6.738]]}}, "structure_relaxed_by_dft": {"cubic_cell_side_angstrom": 10.702, "positions_angstrom": {"In": [[4.067, 4.016, 3.571], [1.235, 4.717, 8.553], [1.598, 4.458, 1.589], [3.105, 8.285, 7.271], [1.769, 6.97, 4.164], [4.486, 6.957, 1.434], [4.138, 2.665, 10.5], [6.753, 4.699, 9.504], [5.348, 0.012, 7.083], [0.521, 1.71, 0.082], [1.569, 1.128, 7.826], [2.397, 9.375, 2.057], [4.12, 3.043, 6.785], [6.138, 5.874, 5.646], [6.068, 9.945, 10.452], [9.368, 4.99, 3.812], [6.323, 7.904, 8.179], [5.312, 0.783, 2.492], [9.399, 7.031, 8.718], [8.654, 10.351, 8.232]], "O": [[5.983, 1.934, 6.277], [2.434, 6.48, 8.492], [6.058, 8.351, 1.228], [7.673, 4.476, 5.213], [4.649, 3.86, 8.727], [10.343, 5.554, 7.657], [2.108, 9.722, 8.458], [5.301, 5.412, 2.578], [7.783, 8.663, 9.584], [3.281, 3.097, 1.701], [3.591, 7.875, 3.243], [7.006, 0.789, 9.074], [7.751, 6.642, 7.229], [10.03, 8.841, 7.834], [1.622, 8.052, 5.854], [0.193, 7.641, 10.189], [2.406, 1.767, 9.707], [8.368, 4.004, 2.316], [2.896, 2.455, 4.626], [8.717, 1.059, 6.667], [2.888, 5.8, 0.648], [4.523, 0.622, 0.436], [0.586, 2.453, 2.18], [3.295, 0.201, 3.165], [0.636, 3.964, 10.381], [7.079, 9.528, 6.855], [9.299, 9.403, 5.025], [10.504, 0.657, 9.021], [3.314, 8.541, 0.369], [6.194, 3.244, 0.242], [3.558, 1.1, 7.118], [1.931, 3.342, 7.18], [10.27, 3.62, 5.234], [8.437, 5.826, 10.343], [4.891, 9.422, 8.755], [5.666, 6.446, 9.817], [0.944, 0.51, 5.855], [8.566, 1.504, 4.032], [10.521, 5.482, 1.968], [2.084, 4.974, 3.767], [4.554, 4.595, 5.529], [4.803, 6.927, 7.092], [6.273, 10.185, 3.87], [7.086, 0.295, 1.321], [4.083, 9.559, 5.802], [8.001, 3.794, 8.219], [9.236, 2.337, 0.454], [6.676, 7.512, 4.581], [9.902, 6.743, 4.681], [8.753, 8.153, 1.906], [5.728, 2.648, 3.269], [1.266, 10.446, 0.601], [0.838, 8.182, 2.713]], "Zn": [[3.082, 10.363, 10.075], [9.775, 8.365, 3.535], [4.196, 5.774, 8.673], [6.516, 4.06, 2.021], [1.467, 3.673, 5.243], [7.074, 2.657, 4.708], [9.253, 2.16, 2.411], [10.056, 1.641, 5.372], [10.422, 7.276, 1.284], [7.337, 9.31, 2.493], [0.474, 9.504, 9.579], [2.912, 0.414, 5.212], [0.223, 9.338, 6.151], [2.209, 1.768, 2.846], [7.512, 1.749, 0.015], [9.464, 4.384, 0.554], [5.076, 8.621, 4.394], [7.792, 10.646, 5.14], [7.585, 7.36, 0.49], [2.107, 7.224, 10.282], [7.412, 2.169, 7.585], [8.333, 7.791, 5.68], [9.012, 4.566, 6.715]]}}, "run_times": ["r²SCAN response to a field in our DFT code, 4 runs (96 to 103 atoms): 29 to 35 s each on one H100."]}